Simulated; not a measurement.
{"formula": "NbZn3Ga3", "space_group": "R-3m", "property": "plasma frequency and Fermi velocity", "method": {"name": "r²SCAN", "program": "The DFT code and BoltzTraP2 26.3.1", "known_error": "In our tests on 28 metals, its plasma frequencies missed the measured ones by 13% in the median and were mostly too high, most of all in the magnets Fe and FeSn, at 1.7 and 2.6 times the measured."}, "notes": ["BoltzTraP2 interpolated the bands from 189 irreducible k-points. The sums over the Fermi surface are at 300 K, without spin–orbit coupling. The plasma frequency is Drude's, unscreened. All electrons are taken to have one mean free path λ, which isn't calculated. Correlations that make electrons heavier are left out."], "values": {"plasma_frequency_eV": 5.63, "rms_fermi_velocity_1e5_m_per_s": 10.1, "resistivity_times_mean_free_path_1e-16_ohm_m2": 15.9, "lowest_plasma_frequency_eV": 4.9, "highest_plasma_frequency_eV": 5.97, "resistivity_times_mean_free_path_along_best_axis_1e-16_ohm_m2": 14.4, "resistivity_times_mean_free_path_along_worst_axis_1e-16_ohm_m2": 20.2}, "structure": {"cell": {"a": 5.415, "c": 13.824}, "sites": [["Nb", "3a", 0, 0, 0], ["Zn", "9d", 0.5, 0, 0.5], ["Ga", "9e", 0.5, 0, 0]], "relaxed_in": "r²SCAN", "starting_structure": "a calculated one from the Materials Project"}, "ground_state": {"method": "r²SCAN", "program": "dft", "energy_above_hull_meV_per_atom": 0, "magnetic_order": "none"}, "notes_on_the_results": {"notes": ["The plasma frequency is 5.97 eV in the ab plane and 4.90 along c, with a root mean square of 5.63. On their own k-mesh, these sums have 0.20 states per eV and atom at the Fermi level.", "The resistivity times λ is 14.4 × 10⁻¹⁶ Ω m² in the ab plane and 20.2 along c, with a harmonic mean of 15.9."]}, "run_times": {"this_property": ["r²SCAN single point with band energies, 2 runs (7 atoms, 432 k-points): 12 s (bands at 85 k-points) and 19 s (bands at 189 k-points) on 4 vCPUs (AMD EPYC).", "r²SCAN single point with band energies (7 atoms, 432 k-points, bands at 320 k-points): 13 s on 16 vCPUs (AMD EPYC).", "BoltzTraP2, band interpolation and Boltzmann transport, 2 runs (7 atoms, 4 bands): 9 s (85 irreducible k-points) and 9 s (189 irreducible k-points) on 4 vCPUs (Intel Xeon).", "Together these used 6.7 vCPU-minutes."]}}